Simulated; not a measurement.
{"formula": "SrP3", "space_group": "C2/m", "property": "point defect", "of": {"defect": "Sr vacancy", "site": ["Sr", "4i", 0.0423, 0, 0.2401]}, "method": {"name": "HSE06 supercell at one k-point, with the atoms held where r²SCAN left them after a search in PBEsol, and corrected for its size", "program": "VASP 6.6.1, with our DFT code for the band gap and the permittivities, and pydefect 0.10.1 for the correction"}, "notes": ["VASP then ran HSE06 on one of the defect's structures and on the perfect cell, with the atoms held. Those are the states that were stable in r²SCAN or might become so, and the hybrid hasn't tested any other charge. The valence-band top is the perfect cell's highest level, moved by r²SCAN's step from its k-point to the true top, and the gap of 1.0 eV is HSE06's by our DFT code."], "caution": "Some of these results are doubtful; see the notes after them.", "values": {"host_band_gap_eV": 0.97, "stable_charges": null, "transition_levels": [{"charges": "0/-1", "above_valence_band_eV": null, "below_conduction_band_eV": null}, {"charges": "-1/-2", "above_valence_band_eV": null, "below_conduction_band_eV": null}]}, "structure": {"cell": {"a": 11.533, "b": 7.442, "c": 8.612, "beta": 103.82}, "sites": [["Sr", "4i", 0.0423, 0, 0.2401], ["Sr", "4i", 0.2933, 0, 0.7234], ["P", "4i", 0.3275, 0, 0.3396], ["P", "4i", 0.4154, 0, 0.1338], ["P", "8j", 0.0976, 0.263, 0.5235], ["P", "8j", 0.1513, 0.2476, 0.987]], "relaxed_in": "r²SCAN", "starting_structure": "a calculated one from the Materials Project"}, "ground_state": {"method": "r²SCAN", "program": "our DFT code", "energy_above_hull_meV_per_atom": 0, "magnetic_order": "none"}, "notes_on_the_results": {"notes": ["Charges from +2 to −2 were calculated, in a supercell of 48 atoms whose images lie 9.9 Å apart. There, at one mean-value k-point, away from Γ, VASP relaxed ten defect structures with PBEsol, and then, with r²SCAN, the best at each charge that the defect held. A relaxation stops, often at its first step in the second functional, once it is predicted to gain under 4 meV more in the first or 8 meV in the second, and that gain is counted. One that runs out of steps may have up to 50 meV left. The size correction (after Kumagai and Oba) uses a static permittivity of 12.3 to 17.6 by axis. Of two sites it is on the one that is lowest at a charge of 0, by 0.41 eV in PBEsol. Its other charges were started only there, and on another site its levels may differ.", "As the Fermi level rises through the gap, the defect's charge seems to go from 0 to −1, then −2. (0/−1) isn't settled: at a charge of 0, a further hole may well be held like the one before it, but this method can't show by how much. (−1/−2) isn't settled: at a charge of −1, its hole might trap itself in so polar a crystal, and no distortion that would trap it was calculated. It isn't known whether the defect can turn positive.", "Counting from the valence-band top, the study from r²SCAN's energies, in the same gap, has (0/−1) not settled; (−1/−2) not settled. Not all of that study's levels are settled.", "At a charge of −2, its 9 nearest P (at first 3.07 to 3.49 Å away) move about 0.05 Å outwards.", "The study in r²SCAN has these doubts, which the hybrid hasn't tested. Two or more of the vacancy's holes can bond the anions around it in many ways, and the search began from few of those. In our tests on cations' vacancies a wider one lowered some states by over 1 eV, and changed the stable charges of 25 of 38, mostly by adding a positive one low in the gap. So at the charges that hold that many holes the energy may be too high, and a stable charge or a level may be missing or wrong.", "The remaining notes are on the crystal's structure and ground state.", "At its size, the gap in r²SCAN is typically 20 to 40% too narrow, by our tests, and can be under half the real one."], "on_the_method": {"known_error": "This sort of defect wasn't checked systematically, but donors' levels deeper than 0.1 eV were 0.3 eV from measured ones on average, and anion vacancies' 0.5 eV."}}, "run_times": {"this_property": ["Our DFT code, r²SCAN single point (16 atoms, 30 k-points): 11 s on 4 vCPUs (AMD EPYC).", "Our DFT code, HSE06 single point with band energies (16 atoms, 48 k-points, bands at 3 k-points): 2.3 min on 16 vCPUs (Intel Xeon).", "Our DFT code, r²SCAN single point with band energies (16 atoms, 75 k-points, bands at 4 k-points): 8 s on 4 vCPUs (AMD EPYC).", "Our DFT code, r²SCAN DFPT Γ-point phonons, permittivity and Born charges with their ground state (16 atoms, 128 k-points, further k-points of its own for the field's response): 3.6 min on 16 vCPUs (AMD EPYC).", "pydefect, finite-size charge corrections, 9 runs: 2 to 3 s each on 4 vCPUs (AMD EPYC), summing to 24 s.", "Its runs, timed or not, include those on the perfect crystal, and the semilocal search for the defect's structures."]}}